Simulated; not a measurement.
{"formula": "AgGeIO6", "space_group": "P-31c", "property": "Bader charges", "method": {"name": "r²SCAN, with Bader's analysis of the density", "program": "our DFT code", "known_error": "In our tests on over 100 crystals, our DFT code's and VASP's mean charges of an element differed by 0.01 e in the median, and by about 0.3 e at most, in perchlorates, where our DFT code's match a calculation with all the electrons."}, "notes": ["A Bader charge is not an oxidation state: in a salt it's usually smaller, and in an alloy it also counts how the atoms share the space.", "Our own script averages the atoms' charges, and gives any maximum of the density on a bond between two like atoms of a non-metal or metalloid to those atoms.", "The values leave out spin–orbit coupling.", "The remaining notes are on the crystal's structure and ground state.", "r²SCAN puts Cu's and Ag's filled d levels too high, so such a compound's gap is typically 0.8 to 1.5 eV too narrow, and can close."], "structure": {"cell": {"a": 5.034, "c": 10.563}, "sites": [["Ag", "2b", 0, 0, 0], ["Ge", "2c", "1/3", "2/3", 0.25], ["I", "2d", "2/3", "1/3", 0.25], ["O", "12i", 0.0011, 0.3779, 0.6495]], "relaxed_in": "r²SCAN", "starting_structure": "a calculated one from the Alexandria database"}, "values": {"mean_charges_e": {"Ag": 0.82, "Ge": 2.52, "I": 3.55, "O": -1.15}, "mean_basin_volumes_Å3": {"Ag": 18.8, "Ge": 6.2, "I": 8.8, "O": 13.7}}, "ground_state": {"method": "r²SCAN", "program": "our DFT code", "energy_above_hull_meV_per_atom": 50, "magnetic_order": "none"}, "run_times": {"this_property": ["Our DFT code, r²SCAN single point with Bader charges (18 atoms, 256 k-points): 37 s on 4 vCPUs (Intel Xeon)."]}}